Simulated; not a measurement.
{"formula": "P", "space_group": "P-1", "property": "relaxed structure and formation energy", "method": {"name": "r²SCAN+rVV10", "program": "dft", "known_error": "On crystals of molecules or chains in our tests, it missed measured formation enthalpies by 0.07 eV per atom and volumes by 3% on average."}, "notes": ["A learned potential took the relaxation's first steps, and DFT finished it. No distortion of lower symmetry was looked for, except any that an order of spins or orbitals brings, so the crystal may be unstable against one.", "The hull is built from a list of measured and predicted phases of these elements, in the same method. Most of those were relaxed by a learned potential and then loosely by DFT, which in a few left the potential's cell as it was.", "A label such as P1 counts that element's sites, in the structure's order.", "The gap in r²SCAN+rVV10 is typically 20 to 30% too narrow, by our tests."], "structure": {"cell": {"a": 7.134, "b": 11.683, "c": 12.378, "alpha": 105.02, "beta": 107.14, "gamma": 96.34}, "sites": [["P", "2i", 0.0043, 0.4297, 0.3366], ["P", "2i", 0.0362, 0.9495, 0.4209], ["P", "2i", 0.0379, 0.1029, 0.3457], ["P", "2i", 0.0368, 0.4731, 0.7955], ["P", "2i", 0.0466, 0.9887, 0.8462], ["P", "2i", 0.0823, 0.4172, 0.0657], ["P", "2i", 0.1193, 0.8342, 0.9081], ["P", "2i", 0.1811, 0.27, 0.1345], ["P", "2i", 0.2306, 0.6586, 0.3328], ["P", "2i", 0.2343, 0.8273, 0.6478], ["P", "2i", 0.2421, 0.7242, 0.7733], ["P", "2i", 0.2506, 0.1858, 0.6565], ["P", "2i", 0.2574, 0.7756, 0.2233], ["P", "2i", 0.2899, 0.3689, 0.3291], ["P", "2i", 0.298, 0.2406, 0.848], ["P", "2i", 0.3635, 0.0808, 0.9055], ["P", "2i", 0.3842, 0.6705, 0.089], ["P", "2i", 0.4038, 0.4989, 0.1291], ["P", "2i", 0.4628, 0.5449, 0.3249], ["P", "2i", 0.4889, 0.9736, 0.7724], ["P", "2i", 0.4891, 0.0824, 0.65]], "relaxed_in": "r²SCAN+rVV10", "before_relaxation": {"source": "a calculated one from the Materials Project", "space_group": "P-1", "cell": {"a": 7.408, "b": 11.905, "c": 12.63, "alpha": 104.3, "beta": 106.16, "gamma": 99.07}, "sites": [["P", "2i", 0.002, 0.4269, 0.3306], ["P", "2i", 0.0226, 0.9531, 0.418], ["P", "2i", 0.0281, 0.1059, 0.347], ["P", "2i", 0.0318, 0.4777, 0.7985], ["P", "2i", 0.0486, 0.9836, 0.8396], ["P", "2i", 0.0842, 0.4171, 0.0673], ["P", "2i", 0.116, 0.835, 0.9032], ["P", "2i", 0.1733, 0.2747, 0.136], ["P", "2i", 0.2275, 0.6547, 0.3272], ["P", "2i", 0.2334, 0.8305, 0.6503], ["P", "2i", 0.2358, 0.7296, 0.7734], ["P", "2i", 0.2594, 0.1813, 0.6551], ["P", "2i", 0.2655, 0.7729, 0.2234], ["P", "2i", 0.2758, 0.3726, 0.3248], ["P", "2i", 0.3018, 0.2365, 0.8414], ["P", "2i", 0.3555, 0.0806, 0.8989], ["P", "2i", 0.3895, 0.6726, 0.0939], ["P", "2i", 0.3959, 0.5028, 0.1308], ["P", "2i", 0.4479, 0.5474, 0.3207], ["P", "2i", 0.4794, 0.9782, 0.7716], ["P", "2i", 0.4881, 0.0851, 0.6522]]}}, "values": {"formation_energy_eV_per_atom": 0.0, "energy_above_hull_meV_per_atom": 0, "cohesive_energy_eV_per_atom": 3.55, "band_gap_eV": 1.82, "gap_is_direct": false, "least_direct_gap_eV": 1.88, "density_g_per_cm3": 2.32, "volume_Å3_per_atom": 22.2, "magnetic_order": "none", "dimensions_of_bonding": 1, "is_polar": false, "nearest_neighbours_Å": {"P–P": 2.19}, "neighbours": {"P1, P2, P3, P4, P7, P8, P9, P11, P12, P13, P16, P17, P18 and P20": "3 P at 2.19 to 2.30 Å", "P5, P10, P15 and P21": "3 P at 2.19 to 2.21 Å", "P6": "3 P (2 at 2.20 and 1 at 2.30 Å)", "P14 and P19": "3 P at 2.24 to 2.30 Å"}}, "measured": ["Measured on P (black, Cmce): band gap 0.31 eV (electrical and photoconductivity measurements).", "Measured on P (black phosphorus (orthorhombic), Cmce): band gap 0.33 eV (4.4 K, scanning tunneling spectroscopy).", "Measured on P (black phosphorus, Cmce): band gap 0.3 eV (bulk).", "Measured on P (white, I-43m): cohesive energy 314.64 kJ/mol (298 K).", "Measured on P (white, I-43m): cohesive energy 316.5 kJ/mol (298 K, standard enthalpy of atomization).", "Measured on P (phase not stated): cohesive energy 331 kJ/mol (atomization enthalpy at 0 K).", "Measured on P (yellow (white) phosphorus, I-43m): density 1.82 g/cm³ (293 K).", "Measured on P (cubic P4, I-43m): density 1820 kg/m³ (298 K).", "Measured on P (white, I-43m): density 1.823 g/cm³ (298 K).", "Measured on P (red, triclinic): formation enthalpy -17.6 kJ/mol (298 K).", "Measured on P (red): formation enthalpy -17.6 kJ/mol (298.15 K).", "Measured on P (red, triclinic): formation enthalpy -17.6 kJ/mol, or -0.182 eV/atom (298 K).", "Measured on P (Cmce): volume 19.03 Å³/atom (293 K, diffraction)."], "notes_on_the_results": {"notes": ["The strongest bonds, judged by their lengths, form chains, and the shortest contact between those is P–P at 2.96 Å.", "The formation energy is relative to black P (measured enthalpies start from red P or else from white P, which lies higher).", "Another structure of this formula, in space group P2/c, whose strongest bonds, judged by their lengths, form layers, lies 5 meV per atom below the crystal, which counts as a tie, and has nearly the same volume.", "The relaxed crystal is itself among the listed phases, one from the Materials Project, and the Materials Project or the COD lists a sample in its space group.", "No moments survive from a start with parallel spins.", "The band gap is indirect, from the zone-boundary point k = (0, 0.5, 0) to a point near k = (0.13, −0.58, 0.21). At their nearest, the two edges' k-points lie 0.18 Å⁻¹ apart. The least direct gap lies at a point near k = (0.05, 0.47, −0.02). Here k is in the reciprocal axes of the conventional cell."]}, "run_times": {"relaxation_and_ground_state": ["The learned potential PET-MAD, first guess at the structure, which DFT may not use (42 atoms): 18 s on 4 vCPUs (AMD EPYC).", "r²SCAN+rVV10 single point (42 atoms, 12 k-points, spin-polarised): 41 s on 16 vCPUs (AMD EPYC).", "r²SCAN+rVV10 relaxation, 2 runs (42 atoms): 1.8 min (48 k-points, 2 steps) and 14 min (12 k-points, 25 steps) on 16 vCPUs (Intel Xeon).", "r²SCAN+rVV10 single point with band energies, 3 runs (42 atoms, 12 k-points): from 28 s (bands at 30 k-points) to 1.7 min (bands at 74 k-points) on 16 vCPUs (AMD EPYC), summing to 3.0 min.", "Together these used 5.1 vCPU-hours."]}}